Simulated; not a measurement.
{"fragment": "Si2Cl6", "formula": "Si2Cl6", "covered_by": "acac*, 3 in the cell, or 1.9 a nm²", "abbreviations": {"acac": "acetylacetonate, C5H7O2"}, "face": "NiSi(111)", "about": "Part of a network of reactions for the thermal atomic layer deposition of NiSi on itself. The slab was cut from the crystal at rev-vdW-DF2's lattice (a = 5.156, b = 3.364, c = 5.600 Å), and is 8.2 Å thick, with its lowest 57% of atoms held and Ni and Si outermost. In rev-vdW-DF2 it had the lowest surface energy, by only 1 to 3%, of 39 endings of 9 low-index faces that aren't polar, each in its smallest cell, at chemical potentials midway between those of the film's equilibria with its two neighbouring solids. In rev-vdW-DF2's tests of this slab with Cl, CO and an adatom, a finer k-mesh than the energies' moved an energy of adsorption by up to 0.01 eV (0.8%), a wider cell (where the site was the same) by 0.009 eV (0.7%), and more held layers by 0.03 eV (2.3%), where the percentages are of those energies' mean size.", "method": "Plane-wave PAW DFT in our DFT code. rev-vdW-DF2 made the structures and vibrations, from starts that learned potentials proposed, and r²SCAN+rVV10, optB88-vdW and RPBE are single points on those structures. optB88-vdW is close kin to rev-vdW-DF2, so their agreement shows little. RPBE has no dispersion, so it binds large fragments too weakly, to the slab and to each other. A star marks what is adsorbed. Energies are electronic, with no zero-point energy unless they say so. PET-MAD ran with D3 dispersion. The slab is Ni56Si64, with its lowest 68 atoms held, in a cell of 1.54 nm² by 30 Å, with a dipole correction. Its k-mesh is 2×2 shifted for structures and 3×3 shifted for energies, which are extrapolated from a Gaussian smearing of 0.2 eV. Each energy had a search for lower electronic states. rev-vdW-DF2's also tested for a magnet, and the other methods have spin only where it found one. In a bond or a structure the slab's atoms are marked (s) and the layer's (l), and z is from the slab's highest atom under the layer alone. Atoms count as bonded within 1.22 times the sum of their covalent radii plus 0.1 Å, and hollows of different stacking aren't told apart. Wavenumbers are with the slab held still, so by the reduced mass the stretch of a bond to one of its atoms is too low, by up to about half where that atom is much the lighter. The layer is held still too, so the stretch of a heavy atom's bond to one of its light atoms can be several times too low. The layer's copies are spectators, and whatever the equation names is added to them. Every structure has that same count, which stay whole on the slab but are arranged anew, and its energy is taken against the layer alone, as its own search arranged it, which needn't be the lowest way. What is added can squeeze the spectators into the rest of a small cell, which can cost more than on a wide face at this coverage. Only a metal atom that is added, bare or in a complex, may bond to spectators, and not if one of its ligands is their like. Any other bond to one counts as another species, and so as another step. Whether such a layer would form, or last at a process's temperature, isn't tested here.", "the_layer_alone_in_rev-vdW-DF2": {"copies_by_their_bonds": {"C to 1 Ni; C to 1 Si; O to 1 Si (×2)": 2, "C to 1 Si (×2); O to 1 Ni; O to 1 Si": 1}}, "known_errors": ["Against 9 binding energies of H, O and small molecules on Ru, Rh and Ir, derived from measurements, the mean absolute error was 0.33 eV (29% of the mean size) in rev-vdW-DF2, 0.49 (43%) in r²SCAN+rVV10, 0.33 (29%) in optB88-vdW and 0.29 (25%) in RPBE. In rev-vdW-DF2, all of them were too strong. RPBE's error is mostly that of NH₃ and two alkanes, which it binds too weakly or not at all. In rev-vdW-DF2, 7 differences between them of over 0.2 eV (0.61 on average) were 25% off, and 100% had the right sign. So rev-vdW-DF2 missed our pass mark (0.2 eV and 25%, with differences under 50% off and 85% right in sign). Trends between faces are barely tested. No measured case had a halogen, a precursor or a large ligand, or was on Mo or a compound.", "That check is of clean faces. Among spectators only two values were checked, water's binding among O on Ru and CO's barrier to burning among O on Rh (with 0.44 of a layer, against the measured 0.5), and the mean absolute error was 0.18 eV (20% of the mean size) in rev-vdW-DF2, 0.33 (37%) in r²SCAN+rVV10, 0.18 (21%) in optB88-vdW and 0.27 (30%) in RPBE. These are too few for a pass.", "A lower arrangement may exist. A fragment that is no step's reactant has seldom had such a start.", "Of 161 random states and tops on covered faces, a search twice as long from another seed found one lower by over 0.1 eV for 29 (18%), by 1.12 eV at most, and only a higher one for 25. It found one for 1 of the 2 that had none.", "In 14 random cases with no spin in the narrower cells, VASP's r²SCAN+rVV10 gave the saddles' heights over their two ends within 0.008 eV of this program's on average (1.0% of their mean size), and 0.04 eV at worst."], "search": "The learned potential PET-MAD relaxed 56 starts, and then 48 changes to the lowest. The starts brought the free molecule down onto the layer or into a hole in it, or took its poses from the clean face, so a lower form may lie behind a barrier. Some were set aside, as one of the slab's atoms left its site (1 start). Another learned potential relaxed the lowest again. DFT relaxed 4 of the proposed structures.", "reaction": "Si2Cl6(g) → Si2Cl6*", "its_energy_eV": {"covered": {"rev-vdW-DF2": -0.63, "r²SCAN+rVV10": -0.67, "optB88-vdW": -0.87, "RPBE": 0.42, "range": "1.29 eV, 199% of their mean size (0.24 eV without RPBE)", "signs": "differ, but only by RPBE's"}, "clean": {"rev-vdW-DF2": -0.54, "r²SCAN+rVV10": -0.58, "optB88-vdW": -0.71, "RPBE": 0.39}}, "rise_from_the_clean_face_eV": {"rev-vdW-DF2": -0.09, "r²SCAN+rVV10": -0.1, "optB88-vdW": -0.17, "RPBE": 0.03, "range": "0.20 eV, of values near zero (0.08 eV without RPBE)", "signs": "too near zero to tell"}, "in_rev-vdW-DF2": {"bonded": "it lies clear of the slab", "bonded_on_the_clean_face": "no bond to the slab", "bonds_to_the_slab_Å": "none, and the nearest contact is 3.82 Å", "own_bonds_Å": {"Cl1–Si2": 2.06, "Si2–Cl3": 2.05, "Si2–Cl4": 2.04, "Si2–Si5": 2.34, "Si5–Cl6": 2.05, "Si5–Cl7": 2.04, "Si5–Cl8": 2.05}, "bader_charge_e": -0.03, "bader_charges_e": {"Cl1": -0.72, "Si2": 2.14, "Cl3": -0.72, "Cl4": -0.71, "Si5": 2.15, "Cl6": -0.72, "Cl7": -0.72, "Cl8": -0.72}, "work_function_eV": {"the_layer_alone": 3.85, "with_it": 4.01}, "wavenumbers_cm-1": "10 18 24 28 33 36 45 65 72 117 120 127 165 169 198 202 229 332 433 559 566 572 583 595", "to_the_nearest_spectators_Å": ["Cl7–H(l) 2.97", "Cl7–O(l) 3.00", "Cl4–O(l) 3.02"], "structure_Å": "Cl1 0.00 0.00 6.55; Si2 1.25 -1.10 5.35; Cl3 1.89 -2.77 6.38; Cl4 0.24 -1.67 3.68; Si5 3.07 0.24 4.75; Cl6 3.71 1.32 6.38; Cl7 2.41 1.51 3.30; Cl8 4.64 -0.88 4.06; H(l) 5.28 1.76 2.53; O(l) 1.37 3.93 1.86; O(l) -1.67 -2.87 1.67"}, "notes": ["Some of the clean face's values are from a cell of another width."], "run_times": ["a search for a fragment's layers with the learned potential PET-MAD (190 atoms): 1,984 s on 16 vCPUs (AMD EPYC).", "anneals by molecular dynamics, and relaxations with a learned potential, and not DFT (162 atoms): 159 s on one shared H100.", "relaxations with a learned potential, and not DFT, 2 runs (162 to 170 atoms): 2 s each on one shared H100.", "rev-vdW-DF2 relaxation of a slab in our DFT code, 8 runs (162 to 170 atoms): 160 to 979 s each on 16 vCPUs (AMD EPYC, Intel Xeon).", "rev-vdW-DF2 single point on a slab in our DFT code, with a search for lower electronic states, 4 runs (162 to 170 atoms): 69 to 1,290 s each on 16 vCPUs (AMD EPYC, Intel Xeon).", "a search for a fragment's poses with the learned potential PET-MAD (128 atoms): 609 s on 16 vCPUs (AMD EPYC).", "a search for a fragment's poses among spectators with the learned potential PET-MAD (170 atoms): 1,021 s on 16 vCPUs (AMD EPYC).", "r²SCAN+rVV10 single point on a slab in our DFT code, with a search for lower electronic states, 2 runs (162 to 170 atoms): 275 to 361 s each on 16 vCPUs (AMD EPYC).", "optB88-vdW single point on a slab in our DFT code, with a search for lower electronic states, 2 runs (162 to 170 atoms): 233 to 313 s each on 16 vCPUs (Intel Xeon).", "RPBE single point on a slab in our DFT code, with a search for lower electronic states, 2 runs (162 to 170 atoms): 107 to 119 s each on 16 vCPUs (AMD EPYC).", "rev-vdW-DF2 force constants of an adsorbate by finite differences in our DFT code, 2 runs (170 atoms): 784 to 811 s each on 16 vCPUs (AMD EPYC)."]}